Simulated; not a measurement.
{"formula": "Ta5Mo4Mn", "space_group": "P4/mmm", "property": "Bader charges", "method": {"name": "r²SCAN, with Bader's analysis of the density", "program": "our DFT code", "known_error": "In our tests on over 100 crystals, our DFT code's and VASP's mean charges of an element differed by 0.01 e in the median, and by about 0.3 e at most, in perchlorates, where our DFT code's match a calculation with all the electrons."}, "notes": ["Sites are numbered by element in the order of the structure's list, and are given only where an element's atoms differ by 0.05 e or more.", "A Bader charge is not an oxidation state: in a salt it's usually smaller, and in an alloy it also counts how the atoms share the space.", "Our own script averages the atoms' charges, and gives any maximum of the density on a bond between two like atoms of a non-metal or metalloid to those atoms.", "Electrons between the atoms, as in an electride, count as an atom's unless the density has a maximum there.", "The values leave out spin–orbit coupling."], "structure": {"cell": {"a": 3.184, "c": 15.96}, "sites": [["Ta", "1a", 0, 0, 0], ["Ta", "2g", 0, 0, 0.2037], ["Ta", "2g", 0, 0, 0.4061], ["Mo", "2h", 0.5, 0.5, 0.1016], ["Mo", "2h", 0.5, 0.5, 0.3047], ["Mn", "1d", 0.5, 0.5, 0.5]], "relaxed_in": "r²SCAN", "starting_structure": "a calculated one from the Alexandria database"}, "values": {"mean_charges_e": {"Ta": 0.59, "Mo": -0.58, "Mn": -0.67}, "charges_of_unlike_sites_e": {"Ta1": 0.56, "Ta2": 0.57, "Ta3": 0.64}, "mean_basin_volumes_Å3": {"Ta": 15.4, "Mo": 17.6, "Mn": 14.6}}, "ground_state": {"method": "r²SCAN", "program": "our DFT code", "energy_above_hull_meV_per_atom": 27, "magnetic_order": "none"}, "run_times": {"this_property": ["Our DFT code, r²SCAN single point with Bader charges (10 atoms, 512 k-points): 48 s on 4 vCPUs (AMD EPYC)."]}}